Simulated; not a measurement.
{"material": "monolayer MoS₂ on Pb(110)", "family": "contacts to monolayer semiconductors", "design": {"channel": "MoS2", "contact": "Pb", "face": "(110)"}, "system": "monolayer MoS₂ on Pb(110)", "channel": "MoS₂", "contact": "Pb", "contact_structure": "fcc", "contact_face": "(110)", "method": "One unstrained sheet on a slab of the contact, relaxed in r²SCAN+rVV10 by our DFT code, with 0.1 eV of Gaussian smearing, from a structure that the learned potential PET-MAD had chosen and relaxed. The free sheet's HSE06 band edges, with spin–orbit shifts from r²SCAN in VASP, are placed by the electrostatic potential at the sheet's innermost atoms. The values are the cells' weighted mean.", "check_against_measurements": {"summary": "Against published spectra of 18 monolayers on clean conductors (such as those of Bruix et al.), hole barriers were 0.20 eV off (root mean square, and 0.64 at worst), and the change from one channel to another 0.13 eV off, while three monolayer transistors' electron barriers (Xing et al. and Liu et al.) were 0.16 to 0.63 eV under the calculated ones. The change from one contact to another is much less sure: in those spectra it was 0.23 eV off, no better than predicting no change (0.20), and in devices, mostly of thicker flakes that were calculated as one sheet, it was 0.34 eV off against 0.42, a gain that rests on one laboratory's series, with only 5 of 14 large calculated changes measured at half their size or more. One more measured contact gave no result, as its relaxation didn't settle. A later comparison, with one spectrum each of MoSSe, WSSe, PtTe₂, phosphorene, arsenene and PbI₂ (such as that of Sakano et al.), was worse: their hole barriers were 0.38 eV off (0.73 for phosphorene), and a change of channel 0.41 eV, against 0.73 for predicting none. Beyond those, only the dichalcogenides of Mo and W, PtSe₂, InSe and GaSe were compared. The other properties, the metallic compounds and most of the other contacts weren't.", "properties": {"electron barrier": {"bar": "missed, with an error of 0.23 eV in a change of contact in spectra, against 0.20 for predicting no change, though it met the bar in devices and, over all the spectra, for a change of channel", "least_change_taken_as_resolved": "0.45 eV"}, "hole barrier": {"bar": "missed, with an error of 0.23 eV in a change of contact in spectra, against 0.20 for predicting no change, though it met the bar in devices and, over all the spectra, for a change of channel", "least_change_taken_as_resolved": "0.45 eV"}}, "failed": {"a barrier's change between two contacts, against spectra": "an error in a change of 0.23 eV, against a bar of 0.40 and 0.20 for predicting no change, though it beat that against devices"}}, "limits": "This is an ideal, clean and static contact to an undoped sheet, unlike a metal that is evaporated straight onto one. The free sheet's edges are moved rigidly, which leaves out the contact's screening of the gap and the mixing of their states. Barriers read from transistors can be far lower. Only pure Fe, Co and Ni have spin, and no charge density wave is looked for, though a contact's free top layer can relax into one. The sheet can shift one thin slab's work function by up to about 0.3 eV.", "definitions": "The electron barrier is the sheet's conduction edge less the Fermi level, and the hole barrier the Fermi level less its valence edge. The spacing is between the two facing planes of atoms. The work of separation parts the two without letting either relax.", "free_sheet": {"structure": "2H", "lattice_A": [3.172, 3.172], "ionisation_energy_eV": 6.305, "electron_affinity_eV": 4.228}, "values": {"electron_barrier_eV": 0.285, "hole_barrier_eV": 1.793, "work_function_of_slab_underside_eV": 3.75, "vacuum_level_change_on_adding_sheet_eV": 0.776, "rigid_work_of_separation_J_per_m2": 0.448, "spacing_between_outer_planes_A": 2.964}, "cells": [{"contact_thickness": "5 planes", "contact_strains": [0.0299, -0.0247], "area_A2": 139.44, "weight": 0.5, "values": {"electron_barrier_eV": 0.267, "hole_barrier_eV": 1.811, "work_function_of_slab_underside_eV": 3.742, "vacuum_level_change_on_adding_sheet_eV": 0.764, "rigid_work_of_separation_J_per_m2": 0.438, "spacing_between_outer_planes_A": 2.972}, "largest_force_eV_per_A": 0.025, "structure_from_learned_potential": {"cell_A": [[-1.586, 8.242, 0.0], [-15.861, -5.495, 0.0], [0.0, 0.0, 26.707]], "symbols": ["Mo", "S", "S", "Mo", "S", "S", "Mo", "S", "S", "Mo", "S", "S", "Mo", "S", "S", "Mo", "S", "S", "Mo", "S", "S", "Mo", "S", "S", "Mo", "S", "S", "Mo", "S", "S", "Mo", "S", "S", "Mo", "S", "S", "Mo", "S", "S", "Mo", "S", "S", "Mo", "S", "S", "Mo", "S", "S", "Pb", "Pb", "Pb", "Pb", "Pb", "Pb", "Pb", "Pb", "Pb", "Pb", "Pb", "Pb", "Pb", "Pb", "Pb", "Pb", "Pb", "Pb", "Pb", "Pb", "Pb", "Pb", "Pb", "Pb", "Pb", "Pb", "Pb", "Pb", "Pb", "Pb", "Pb", "Pb", "Pb", "Pb", "Pb", "Pb", "Pb", "Pb", "Pb", "Pb"], "positions_A": [[-24.242, 1.388, 18.14], [-24.236, 3.223, 19.701], [-24.235, 3.221, 16.584], [-25.829, 4.137, 18.14], [-25.825, 5.969, 19.701], [-25.824, 5.969, 16.579], [-21.066, 1.392, 18.137], [-21.072, 3.219, 19.698], [-21.067, 3.221, 16.578], [-22.651, 4.134, 18.136], [-22.655, 5.965, 19.698], [-22.654, 5.969, 16.582], [-24.241, 6.879, 18.137], [-24.238, 8.715, 19.699], [-24.238, 8.716, 16.586], [-17.897, 1.382, 18.143], [-17.896, 3.22, 19.704], [-17.89, 3.222, 16.604], [-19.488, 4.136, 18.142], [-19.484, 5.971, 19.702], [-19.479, 5.972, 16.596], [-21.072, 6.888, 18.138], [-21.074, 8.717, 19.699], [-21.069, 8.718, 16.577], [-16.302, 4.14, 18.147], [-16.311, 5.968, 19.706], [-16.308, 5.967, 16.584], [-17.889, 6.882, 18.143], [-17.897, 8.713, 19.705], [-17.892, 8.715, 16.588], [-13.142, 4.131, 18.147], [-13.133, 5.97, 19.704], [-13.135, 5.967, 16.605], [-14.728, 6.887, 18.145], [-14.721, 8.717, 19.704], [-14.724, 8.714, 16.585], [-16.309, 9.636, 18.146], [-16.31, 11.462, 19.707], [-16.307, 11.464, 16.585], [-9.961, 4.138, 18.14], [-9.966, 5.967, 19.702], [-9.963, 5.968, 16.58], [-11.542, 6.882, 18.141], [-11.551, 8.713, 19.702], [-11.551, 8.713, 16.582], [-13.135, 9.62, 18.141], [-13.134, 11.459, 19.703], [-13.136, 11.461, 16.605], [-0.032, 0.024, 13.571], [-2.592, 2.408, 13.612], [-6.146, -1.014, 13.624], [-5.124, 4.783, 13.646], [-8.761, 1.407, 13.656], [-12.27, -2.075, 13.59], [-11.302, 3.774, 13.575], [-14.86, 0.343, 13.634], [-14.384, 3.251, 12.028], [-15.388, -2.556, 12.022], [-3.103, -0.533, 12.008], [-2.094, 5.314, 12.033], [-5.678, 1.893, 12.008], [-9.208, -1.509, 12.016], [-8.209, 4.308, 12.013], [-11.794, 0.86, 12.028], [-11.301, 3.778, 10.27], [-12.293, -2.06, 10.27], [0.0, 0.0, 10.27], [-14.87, 0.343, 10.27], [-2.578, 2.404, 10.27], [-6.146, -1.03, 10.27], [-5.155, 4.808, 10.27], [-8.724, 1.374, 10.27], [-8.228, 4.293, 8.483], [-9.22, -1.545, 8.483], [-14.374, 3.262, 8.483], [-11.797, 0.858, 8.483], [-15.366, -2.576, 8.483], [-3.073, -0.515, 8.483], [-2.082, 5.323, 8.483], [-5.651, 1.889, 8.483], [-5.155, 4.808, 7.0], [-6.146, -1.03, 7.0], [-11.301, 3.778, 7.0], [-8.724, 1.374, 7.0], [-12.293, -2.06, 7.0], [0.0, 0.0, 7.0], [-14.87, 0.343, 7.0], [-2.578, 2.404, 7.0]]}, "structure_after_dft": {"cell_A": [[-1.586, 8.242, 0.0], [-15.861, -5.495, 0.0], [0.0, 0.0, 26.707]], "symbols": ["Mo", "S", "S", "Mo", "S", "S", "Mo", "S", "S", "Mo", "S", "S", "Mo", "S", "S", "Mo", "S", "S", "Mo", "S", "S", "Mo", "S", "S", "Mo", "S", "S", "Mo", "S", "S", "Mo", "S", "S", "Mo", "S", "S", "Mo", "S", "S", "Mo", "S", "S", "Mo", "S", "S", "Mo", "S", "S", "Pb", "Pb", "Pb", "Pb", "Pb", "Pb", "Pb", "Pb", "Pb", "Pb", "Pb", "Pb", "Pb", "Pb", "Pb", "Pb", "Pb", "Pb", "Pb", "Pb", "Pb", "Pb", "Pb", "Pb", "Pb", "Pb", "Pb", "Pb", "Pb", "Pb", "Pb", "Pb", "Pb", "Pb", "Pb", "Pb", "Pb", "Pb", "Pb", "Pb"], "positions_A": [[-24.238, 1.386, 18.111], [-24.235, 3.218, 19.667], [-24.241, 3.22, 16.55], [-25.823, 4.136, 18.115], [-25.819, 5.967, 19.671], [-25.828, 5.966, 16.546], [-21.064, 1.391, 18.106], [-21.072, 3.218, 19.668], [-21.064, 3.225, 16.538], [-22.651, 4.134, 18.108], [-22.652, 5.966, 19.664], [-22.649, 5.969, 16.546], [-24.238, 6.88, 18.109], [-24.234, 8.713, 19.663], [-24.237, 8.715, 16.549], [-17.896, 1.387, 18.125], [-17.897, 3.222, 19.68], [-17.894, 3.226, 16.581], [-19.486, 4.139, 18.122], [-19.485, 5.972, 19.676], [-19.474, 5.974, 16.567], [-21.067, 6.889, 18.112], [-21.074, 8.716, 19.671], [-21.063, 8.719, 16.541], [-16.303, 4.14, 18.126], [-16.306, 5.969, 19.683], [-16.303, 5.97, 16.555], [-17.889, 6.885, 18.125], [-17.894, 8.717, 19.681], [-17.891, 8.718, 16.564], [-13.139, 4.132, 18.132], [-13.131, 5.968, 19.684], [-13.133, 5.964, 16.581], [-14.722, 6.885, 18.126], [-14.723, 8.714, 19.684], [-14.723, 8.713, 16.559], [-16.305, 9.634, 18.124], [-16.31, 11.461, 19.685], [-16.308, 11.464, 16.554], [-9.958, 4.136, 18.118], [-9.955, 5.966, 19.675], [-9.964, 5.964, 16.544], [-11.542, 6.881, 18.124], [-11.541, 8.713, 19.68], [-11.553, 8.712, 16.559], [-13.135, 9.622, 18.13], [-13.128, 11.46, 19.682], [-13.14, 11.456, 16.583], [0.019, -0.023, 13.57], [-2.593, 2.375, 13.582], [-6.146, -1.023, 13.593], [-5.132, 4.792, 13.601], [-8.749, 1.407, 13.588], [-12.326, -2.057, 13.572], [-11.296, 3.823, 13.568], [-14.871, 0.323, 13.608], [-14.359, 3.25, 12.077], [-15.386, -2.587, 12.068], [-3.084, -0.536, 12.068], [-2.082, 5.303, 12.075], [-5.663, 1.886, 12.062], [-9.222, -1.513, 12.064], [-8.203, 4.309, 12.06], [-11.792, 0.874, 12.084], [-11.301, 3.778, 10.285], [-12.293, -2.06, 10.285], [0.0, 0.0, 10.285], [-14.87, 0.343, 10.285], [-2.578, 2.404, 10.285], [-6.146, -1.03, 10.285], [-5.155, 4.808, 10.285], [-8.724, 1.374, 10.285], [-8.228, 4.293, 8.531], [-9.22, -1.545, 8.531], [-14.374, 3.262, 8.531], [-11.797, 0.858, 8.531], [-15.366, -2.576, 8.531], [-3.073, -0.515, 8.531], [-2.082, 5.323, 8.531], [-5.651, 1.889, 8.531], [-5.155, 4.808, 7.059], [-6.146, -1.03, 7.059], [-11.301, 3.778, 7.059], [-8.724, 1.374, 7.059], [-12.293, -2.06, 7.059], [0.0, 0.0, 7.059], [-14.87, 0.343, 7.059], [-2.578, 2.404, 7.059]]}}, {"contact_thickness": "6 planes", "contact_strains": [0.0299, -0.0247], "area_A2": 139.44, "weight": 0.5, "values": {"electron_barrier_eV": 0.304, "hole_barrier_eV": 1.774, "work_function_of_slab_underside_eV": 3.758, "vacuum_level_change_on_adding_sheet_eV": 0.787, "rigid_work_of_separation_J_per_m2": 0.458, "spacing_between_outer_planes_A": 2.957}, "largest_force_eV_per_A": 0.019, "structure_from_learned_potential": {"cell_A": [[-1.586, 8.242, 0.0], [-15.861, -5.495, 0.0], [0.0, 0.0, 28.62]], "symbols": ["Mo", "S", "S", "Mo", "S", "S", "Mo", "S", "S", "Mo", "S", "S", "Mo", "S", "S", "Mo", "S", "S", "Mo", "S", "S", "Mo", "S", "S", "Mo", "S", "S", "Mo", "S", "S", "Mo", "S", "S", "Mo", "S", "S", "Mo", "S", "S", "Mo", "S", "S", "Mo", "S", "S", "Mo", "S", "S", "Pb", "Pb", "Pb", "Pb", "Pb", "Pb", "Pb", "Pb", "Pb", "Pb", "Pb", "Pb", "Pb", "Pb", "Pb", "Pb", "Pb", "Pb", "Pb", "Pb", "Pb", "Pb", "Pb", "Pb", "Pb", "Pb", "Pb", "Pb", "Pb", "Pb", "Pb", "Pb", "Pb", "Pb", "Pb", "Pb", "Pb", "Pb", "Pb", "Pb", "Pb", "Pb", "Pb", "Pb", "Pb", "Pb", "Pb", "Pb"], "positions_A": [[-18.222, 2.302, 20.056], [-18.219, 4.136, 21.615], [-18.219, 4.136, 18.502], [-19.809, 5.05, 20.057], [-19.807, 6.883, 21.616], [-19.807, 6.882, 18.5], [-15.049, 2.305, 20.053], [-15.054, 4.134, 21.614], [-15.05, 4.135, 18.497], [-16.634, 5.049, 20.053], [-16.638, 6.88, 21.613], [-16.635, 6.882, 18.499], [-18.221, 7.795, 20.054], [-18.22, 9.628, 21.613], [-18.218, 9.629, 18.501], [-11.877, 2.299, 20.06], [-11.878, 4.134, 21.618], [-11.874, 4.137, 18.518], [-13.468, 5.051, 20.059], [-13.465, 6.885, 21.616], [-13.461, 6.886, 18.514], [-15.053, 7.801, 20.055], [-15.054, 9.631, 21.615], [-15.049, 9.633, 18.498], [-10.288, 5.053, 20.061], [-10.293, 6.883, 21.62], [-10.289, 6.882, 18.502], [-11.873, 7.798, 20.059], [-11.878, 9.628, 21.62], [-11.874, 9.63, 18.505], [-7.12, 5.046, 20.061], [-7.115, 6.881, 21.617], [-7.116, 6.88, 18.519], [-8.708, 7.798, 20.061], [-8.703, 9.63, 21.619], [-8.705, 9.627, 18.505], [-10.291, 10.547, 20.06], [-10.291, 12.378, 21.62], [-10.29, 12.378, 18.502], [-3.944, 5.05, 20.056], [-3.946, 6.881, 21.616], [-3.944, 6.881, 18.498], [-5.527, 7.796, 20.057], [-5.533, 9.626, 21.617], [-5.532, 9.626, 18.499], [-7.116, 10.538, 20.058], [-7.117, 12.372, 21.616], [-7.118, 12.373, 18.514], [-0.001, 0.016, 15.467], [-2.62, 2.452, 15.506], [-6.137, -1.027, 15.422], [-5.154, 4.838, 15.415], [-8.725, 1.371, 15.485], [-12.322, -2.07, 15.426], [-11.331, 3.78, 15.41], [-14.852, 0.315, 15.487], [-14.409, 3.231, 13.952], [-15.418, -2.573, 13.946], [-3.07, -0.454, 13.953], [-2.07, 5.347, 13.951], [-5.656, 1.916, 13.957], [-9.254, -1.526, 13.96], [-8.234, 4.288, 13.964], [-11.82, 0.847, 13.957], [-11.301, 3.778, 11.965], [-12.293, -2.06, 11.965], [0.0, 0.0, 11.965], [-14.87, 0.343, 11.965], [-2.578, 2.404, 11.965], [-6.146, -1.03, 11.965], [-5.155, 4.808, 11.965], [-8.724, 1.374, 11.965], [-8.228, 4.293, 10.41], [-9.22, -1.545, 10.41], [-14.374, 3.262, 10.41], [-11.797, 0.858, 10.41], [-15.366, -2.576, 10.41], [-3.073, -0.515, 10.41], [-2.082, 5.323, 10.41], [-5.651, 1.889, 10.41], [-5.155, 4.808, 8.44], [-6.146, -1.03, 8.44], [-11.301, 3.778, 8.44], [-8.724, 1.374, 8.44], [-12.293, -2.06, 8.44], [0.0, 0.0, 8.44], [-14.87, 0.343, 8.44], [-2.578, 2.404, 8.44], [-2.082, 5.323, 7.0], [-3.073, -0.515, 7.0], [-8.228, 4.293, 7.0], [-5.651, 1.889, 7.0], [-9.22, -1.545, 7.0], [-14.374, 3.262, 7.0], [-11.797, 0.858, 7.0], [-15.366, -2.576, 7.0]]}, "structure_after_dft": {"cell_A": [[-1.586, 8.242, 0.0], [-15.861, -5.495, 0.0], [0.0, 0.0, 28.62]], "symbols": ["Mo", "S", "S", "Mo", "S", "S", "Mo", "S", "S", "Mo", "S", "S", "Mo", "S", "S", "Mo", "S", "S", "Mo", "S", "S", "Mo", "S", "S", "Mo", "S", "S", "Mo", "S", "S", "Mo", "S", "S", "Mo", "S", "S", "Mo", "S", "S", "Mo", "S", "S", "Mo", "S", "S", "Mo", "S", "S", "Pb", "Pb", "Pb", "Pb", "Pb", "Pb", "Pb", "Pb", "Pb", "Pb", "Pb", "Pb", "Pb", "Pb", "Pb", "Pb", "Pb", "Pb", "Pb", "Pb", "Pb", "Pb", "Pb", "Pb", "Pb", "Pb", "Pb", "Pb", "Pb", "Pb", "Pb", "Pb", "Pb", "Pb", "Pb", "Pb", "Pb", "Pb", "Pb", "Pb", "Pb", "Pb", "Pb", "Pb", "Pb", "Pb", "Pb", "Pb"], "positions_A": [[-18.219, 2.304, 19.943], [-18.217, 4.135, 21.5], [-18.222, 4.137, 18.383], [-19.806, 5.053, 19.947], [-19.802, 6.884, 21.502], [-19.808, 6.882, 18.38], [-15.048, 2.307, 19.935], [-15.054, 4.134, 21.498], [-15.046, 4.141, 18.368], [-16.633, 5.051, 19.939], [-16.634, 6.882, 21.496], [-16.631, 6.886, 18.374], [-18.218, 7.798, 19.941], [-18.216, 9.63, 21.496], [-18.218, 9.632, 18.378], [-11.876, 2.304, 19.953], [-11.877, 4.138, 21.509], [-11.876, 4.14, 18.407], [-13.467, 5.054, 19.953], [-13.465, 6.888, 21.506], [-13.456, 6.887, 18.4], [-15.051, 7.803, 19.942], [-15.054, 9.632, 21.5], [-15.044, 9.633, 18.373], [-10.286, 5.054, 19.951], [-10.287, 6.884, 21.508], [-10.284, 6.886, 18.38], [-11.87, 7.801, 19.952], [-11.874, 9.632, 21.508], [-11.872, 9.634, 18.388], [-7.119, 5.047, 19.957], [-7.113, 6.883, 21.51], [-7.113, 6.878, 18.406], [-8.703, 7.799, 19.952], [-8.704, 9.629, 21.509], [-8.703, 9.628, 18.387], [-10.289, 10.548, 19.949], [-10.291, 12.376, 21.51], [-10.29, 12.378, 18.38], [-3.942, 5.053, 19.947], [-3.939, 6.882, 21.503], [-3.943, 6.881, 18.373], [-5.524, 7.797, 19.949], [-5.525, 9.627, 21.507], [-5.53, 9.629, 18.384], [-7.116, 10.54, 19.955], [-7.112, 12.375, 21.51], [-7.119, 12.373, 18.405], [0.01, 0.01, 15.439], [-2.601, 2.428, 15.448], [-6.157, -1.006, 15.403], [-5.145, 4.844, 15.412], [-8.723, 1.359, 15.451], [-12.328, -2.08, 15.41], [-11.296, 3.755, 15.403], [-14.857, 0.328, 15.463], [-14.382, 3.226, 14.044], [-15.398, -2.585, 14.032], [-3.078, -0.471, 14.037], [-2.051, 5.341, 14.036], [-5.652, 1.921, 14.037], [-9.245, -1.559, 14.048], [-8.2, 4.289, 14.06], [-11.795, 0.833, 14.037], [-11.301, 3.778, 12.012], [-12.293, -2.06, 12.012], [0.0, 0.0, 12.012], [-14.87, 0.343, 12.012], [-2.578, 2.404, 12.012], [-6.146, -1.03, 12.012], [-5.155, 4.808, 12.012], [-8.724, 1.374, 12.012], [-8.228, 4.293, 10.577], [-9.22, -1.545, 10.577], [-14.374, 3.262, 10.577], [-11.797, 0.858, 10.577], [-15.366, -2.576, 10.577], [-3.073, -0.515, 10.577], [-2.082, 5.323, 10.577], [-5.651, 1.889, 10.577], [-5.155, 4.808, 8.618], [-6.146, -1.03, 8.618], [-11.301, 3.778, 8.618], [-8.724, 1.374, 8.618], [-12.293, -2.06, 8.618], [0.0, 0.0, 8.618], [-14.87, 0.343, 8.618], [-2.578, 2.404, 8.618], [-2.082, 5.323, 7.251], [-3.073, -0.515, 7.251], [-8.228, 4.293, 7.251], [-5.651, 1.889, 7.251], [-9.22, -1.545, 7.251], [-14.374, 3.262, 7.251], [-11.797, 0.858, 7.251], [-15.366, -2.576, 7.251]]}}], "run_times": ["starting structure from the learned potential PET-MAD, 2 runs (88 to 96 atoms): 39 to 44 s each on 16 vCPUs (AMD EPYC).", "r²SCAN+rVV10 relaxation in our DFT code (88 atoms): 1,187 s on 16 vCPUs (AMD EPYC).", "r²SCAN+rVV10 single point in our DFT code, 2 runs (88 to 96 atoms): 101 to 127 s each on 60 vCPUs (Intel Xeon).", "r²SCAN+rVV10 single points on the whole and its two parts in our DFT code (88 atoms): 211 s on 16 vCPUs (AMD EPYC).", "r²SCAN+rVV10 relaxation in our DFT code (96 atoms): 259 s on 60 vCPUs (AMD EPYC).", "r²SCAN+rVV10 single points on the whole and its two parts in our DFT code (96 atoms): 168 s on 60 vCPUs (AMD EPYC)."]}